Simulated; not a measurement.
{"formula": "AgAl3As2Te2", "space_group": "P-4m2", "property": "piezoelectric response", "method": {"name": "r²SCAN+rVV10, from the Berry phases and stresses of strained cells, the Born charges and the vibrations at Γ, at 0 K, with the response to a field in r²SCAN", "program": "dft", "known_error": "In our tests of r²SCAN on three crystals like wurtzite, d₃₃ was 2 to 20% from the measured one, and a soft crystal's coefficients, or those whose electrons' and atoms' parts largely cancel, can be much further off."}, "notes": ["The coefficients are the independent ones of one domain, in Voigt's notation, with x along a and y in the plane of a and b. e is for a held strain, and d for a free crystal.", "The values leave out spin–orbit coupling.", "The remaining notes are on the crystal's structure and ground state.", "r²SCAN+rVV10 puts Cu's and Ag's filled d levels too high, so such a compound's gap is typically 0.6 to 1.1 eV too narrow, and can close."], "caution": "Some of these results are doubtful; see the notes after them.", "values": {"largest_longitudinal_e_C_per_m2": 0.03, "largest_longitudinal_d_pC_per_N": 0.4, "largest_shear_d_pC_per_N": 1.3, "size_of_hydrostatic_d_pC_per_N": 0.0, "largest_longitudinal_g_mV_m_per_N": 4.4, "largest_thickness_coupling_k2_percent": 0.0, "largest_shear_thickness_coupling_k2_percent": 0.0, "largest_clamped_film_e31f_C_per_m2": 0.05, "largest_harvesting_figure_GPa": 0.0, "e_C_per_m2": {"e15": 0.01, "e31": 0.05}, "d_pC_per_N": {"d15": 0.3, "d31": 0.7}, "elastic_constants_GPa": {"C11": 108, "C12": 28.3, "C13": 49.2, "C33": 90.0, "C44": 25.9, "C66": 17.4}}, "structure": {"cell": {"a": 4.123, "c": 12.369}, "sites": [["Ag", "1a", 0, 0, 0], ["Al", "1d", 0, 0, 0.5], ["Al", "2f", 0.5, 0.5, 0.2775], ["As", "2g", 0, 0.5, 0.3886], ["Te", "2g", 0, 0.5, 0.8522]], "relaxed_in": "r²SCAN+rVV10", "starting_structure": "a calculated one, made by putting other elements into a structure from the Materials Project or the Crystallography Open Database and relaxing it with the learned potential PET-OMat"}, "ground_state": {"method": "r²SCAN+rVV10", "program": "dft", "energy_above_hull_meV_per_atom": 32, "magnetic_order": "none"}, "notes_on_the_results": {"notes": ["The longitudinal e is largest in size along (x, y, z) = (0.82, 0.00, 0.58), at +0.03 C/m². Of that, −0.68 comes from the electrons with the atoms held, and +0.71 from the atoms' shifts.", "A plate's most nearly longitudinal thickness vibration has a coupling k² of under 0.1%, however the plate is cut. A shear thickness vibration's k² is under 0.1% in any cut.", "In a film that its substrate holds in the plane, the transverse coefficient e₃₁,f, which is the charge on its faces for a stretch in the plane, is up to 0.05 C/m² in size, with the film's normal along c. With that normal, e₃₁,f is −0.05 C/m² for a stretch along (x, y, z) = (0.00, 1.00, 0.00), against +0.05 for one across that. Of the −0.05, +0.50 comes from the electrons with the atoms held, and −0.55 from the atoms' shifts, to which the vibration at 357 cm⁻¹ (78% Al and 20% As, by kinetic energy) gives −0.38. The harvesting figure e₃₁,f²/ε is under 0.1 GPa.", "In size, the largest longitudinal d is 0.4 pC/N, along (x, y, z) = (0.82, 0.00, 0.58). The largest voltage coefficient g of a plate with electrodes on its faces, which is d over the free crystal's permittivity, both along its normal, is 4.4 mV m/N, along (x, y, z) = (0.82, 0.00, 0.58). The largest shear coefficient of any cut is 1.3 pC/N in size, with the field along c, and the shear in the plane normal to the field. The crystal isn't polar, so an equal pressure on all sides gives no polarisation.", "No total e here reaches 0.1 C/m², and two programs' values can differ by 0.02 C/m², so e and the figures that follow from it are rough."]}, "run_times": {"this_property": ["r²SCAN+rVV10 finite-difference Γ-point phonons with their ground state (8 atoms, 128 k-points): 50 s on 16 vCPUs (AMD EPYC).", "r²SCAN DFPT permittivity and Born charges with their ground state (8 atoms, 128 k-points, 432-point k-mesh for the density and further k-points of its own for the field's response): 34 s on 16 vCPUs (AMD EPYC).", "r²SCAN+rVV10 single point with Berry-phase polarisation, 5 runs (8 atoms, 192 k-points): 44 to 82 s each on 4 vCPUs (AMD EPYC), summing to 5.2 min.", "Together these used 43 vCPU-minutes."]}}